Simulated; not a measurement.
{"formula": "CaO", "space_group": "Fm-3m", "property": "core-level binding energy in X-ray photoemission", "of": {"line": "O 1s"}, "method": {"name": "HSE06 without the valence electrons' spin–orbit coupling, with a core electron taken out of one atom in a supercell of 32 atoms, and the valence electrons relaxed (ΔSCF)", "program": "dft", "known_error": "In our tests without moments, this calculation in HSE06 missed 25 measured lines of B to Ti by 0.45 eV on average, mostly on the low side."}, "notes": ["The hole leaves the supercell charged. The DFT code adds 0.78 eV for its periodic images, with the electrons' permittivity of 3.5 that it gives in r²SCAN.", "Counted from the valence band's top, an energy tells as much of that top as of the atom's charge, and a spectrum that is counted from the Fermi level would lie higher.", "The energies are the calculation's own, with no measured line to set their scale. In the supercell, the DFT code's search for a lower state of the electrons was off. Satellites, vibrations and surfaces are left out.", "The remaining notes are on the crystal's structure and ground state.", "The gap in r²SCAN is typically 20 to 30% too narrow, by our tests."], "values": {"binding_energy_from_the_valence_band_top_eV": 525.99, "counted_from": "the valence band's top"}, "structure": {"cell": {"a": 4.795}, "sites": [["Ca", "4a", 0, 0, 0], ["O", "4b", 0.5, 0.5, 0.5]], "relaxed_in": "r²SCAN", "starting_structure": "a measured one from the Crystallography Open Database"}, "ground_state": {"method": "r²SCAN", "program": "dft", "energy_above_hull_meV_per_atom": 0, "magnetic_order": "none"}, "notes_on_the_results": {"notes": ["The same calculation in plain r²SCAN gives 527.44 eV. Part of that difference is the core's own, and alike in all of the element's crystals."]}, "run_times": {"this_property": ["HSE06 single point (2 atoms, 128 k-points): 4 s on 16 vCPUs (AMD EPYC).", "r²SCAN DFPT permittivity and Born charges with their ground state (2 atoms, 7×7×7 k-mesh, 7×7×7 k-mesh for the density and further k-points of its own for the field's response): 4 s on 4 vCPUs (AMD EPYC).", "pydefect, image-charge correction: 1 s on 4 vCPUs (Intel Xeon).", "HSE06 ΔSCF core-level binding energy from a ground state and a spin-polarised core-hole run (32 atoms, 2×2×2 k-mesh): 94 s on 16 vCPUs (AMD EPYC).", "r²SCAN single point (2 atoms, 128 k-points): 7 s on 4 vCPUs (Intel Xeon).", "r²SCAN ΔSCF core-level binding energy from a ground state and a spin-polarised core-hole run (32 atoms, 2×2×2 k-mesh): 11 s on 16 vCPUs (AMD EPYC).", "Together these used 30 vCPU-minutes."]}}